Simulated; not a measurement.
{"material": "amorphous SiO₂/largely crystalline HfO₂ with an oxide layer of 50% Dy and 50% Gd, at 3.6×10¹⁴ cations/cm²", "family": "thinner and thicker dipole layers between amorphous silica and largely crystalline hafnia", "design": {"dopant": "Dy", "codopant": "Gd", "share": 50, "cations": 4}, "added_cations_1e14_per_cm2": {"Dy": 1.81, "Gd": 1.81}, "method": "Learned potentials made this structure. NEP89 quenched the two films, and PET-MAD relaxed them, and then, with every mass set to 25 u, melted the middle of the stack at 5000 K, held it at 3200 K for 4.5 ps, cooled it to 1400 K in 9 ps and then to 100 K, and relaxed it. r²SCAN in VASP at 420 eV (PAW, Γ point, dipole correction) then relaxed it for up to 12 steps, towards 0.12 eV/Å. Atoms tagged 0 stayed where the potentials put them, and those tagged 2 moved as one body. A threshold shift is the vacuum step of a blank, which is the same stack with a layer of HfO₂, less this stack's. The learned potential is poor for open 4f shells, so it melted Y in place of Dy, and only the DFT relaxation tells the two apart. There Dy is trivalent, with its 4f electrons held in the core, so their levels are left out of the gap. The learned potential is poor for open 4f shells, so it melted Y in place of Gd, and only the DFT relaxation tells the two apart. There Gd is trivalent, with its 4f electrons held in the core, so their levels are left out of the gap. Our DFT code has no PAW file of Eu, Gd or Yb with 4f in the core, so VASP calculated these cells. The undoped ones are our DFT code's. The blank's layer has as many cations as this one. What HSE06 adds to the blank is taken from a blank with eight. No cell was tested for whether bonds still join the silica to the hafnia.", "check_against_measurements": "At this dose the method failed its check. With La, Al and Y, mean shifts from the blank were 0.165 V off, where predicting no shift gives 0.166, though the three came out in the measured order. From the stack with no layer, which wasn't the check's zero, they were 0.05 V off. The measured values were interpolated or scaled from other doses, and the other elements and quantities are unchecked at this one. Measured with Dy alone, in other stacks: about −0.25 V from a 1 nm cap, of which an unknown share reached the interface (Van Elshocht et al., Journal of Vacuum Science and Technology B 27, 209, 2009). Measured with Gd alone, in other stacks: about −0.35 V from a cap of unknown dose, though +0.11 V without the gate's silicon overlayer (Caraveo-Frescas et al., Applied Physics Letters, 2012).", "limits": "There is no silicon channel, gate metal or fixed charge, and the layer was put at the interface by hand. The potentials have no explicit long-range electrostatics. PET-MAD's energies favour large dipoles more than r²SCAN's do, so it probably exaggerates differences between layers. The slab's free faces can set its gap. The melt's height is fixed by an assumed volume for each oxide, which the added thickness mostly repeats.", "note": "This is one small glass. Its step scatters from glass to glass by 0.6 to 1.2 V, depending on the layer, so only the mean of many is a prediction. A state's shares are of its weight inside VASP's PAW spheres, and another division would give other shares.", "caution": "Some of these results are doubtful; see the notes after them.", "zero_of_the_shifts": "The blank only adds HfO₂ to HfO₂, which should shift nothing, yet its vacuum step lies 0.21 ± 0.05 V from that of the stack with no layer, for an unknown cause. So the zero of these shifts is unsure by about that much, and those from the blank were mostly more negative than the measured ones.", "threshold_shift_of_all_cells_V": {"mean": -0.305, "standard_error": 0.072, "cells": 127, "mean_from_the_stack_with_no_layer": -0.09}, "r2SCAN": {"vacuum_step_hafnia_less_silica_eV": -0.233, "slab_gap_eV": 3.73, "highest_filled_state_shares": {"O": 0.94, "Si": 0.0, "Hf": 0.06, "Gd": 0.0, "Dy": 0.0}, "lowest_empty_state_shares": {"O": 0.31, "Si": 0.11, "Hf": 0.27, "Gd": 0.04, "Dy": 0.27}, "threshold_shift_V": -2.084, "largest_force_left_eV_per_angstrom": 0.102, "dopants": {"Dy": {"effective_coordination_number": 4.6, "oxygen_bond_angstrom": 2.2, "share_of_its_oxygens_on_Si": 0.1, "share_of_its_oxygens_on_Hf": 0.9}, "Gd": {"effective_coordination_number": 5.35, "oxygen_bond_angstrom": 2.305, "share_of_its_oxygens_on_Si": 0.25, "share_of_its_oxygens_on_Hf": 0.83}}, "Si_O_Si_bridges": 47, "oxygens_on_one_Si": 3, "O_O_bonds": 0}, "structure_from_the_learned_potentials": {"cell_angstrom": [10.5, 10.5, 28.0], "elements": "O O Si O Si O O O O O Si Si O O O O O O O Si O O Si O O O O O Si O O O O Si O Si O Si O O Si O O O Si O O O Si O Si Si Si Si Si O O O O O O O O O Si Si Si Si O Si O Si Hf O O O Hf Hf O O O O O O Hf Hf O O O O O O O O O O O O O O O Hf Hf O O Hf Hf O O Hf Hf O O O Hf O O Hf Hf Hf O Hf O O O O O Hf O O Hf Hf O Hf O O O O Hf Hf O O Hf Hf O Gd O O Gd O Dy O Dy O", "tags": "0001001101111000001110110011010100000101011001001011111111001111100000001122122121212221211112212222221121111222212211221121211222112111121211121111111111", "positions_angstrom": [[3.497, 2.172, 6.364], [4.709, 10.22, 8.69], [0.591, 2.062, 8.725], [7.5, 2.576, 9.494], [2.102, 1.363, 6.374], [1.678, 7.81, 5.266], [0.644, 2.062, 10.33], [3.402, 4.001, 12.214], [9.574, 1.588, 8.382], [8.64, 0.358, 10.541], [6.973, 4.05, 9.848], [9.609, 5.103, 11.383], [5.737, 3.943, 10.87], [1.025, 2.388, 5.708], [9.637, 4.157, 6.456], [4.038, 8.484, 5.918], [7.383, 0.137, 8.333], [5.687, 0.768, 6.524], [4.797, 7.873, 11.037], [4.508, 4.829, 11.461], [10.42, 5.873, 10.213], [10.448, 8.305, 8.999], [4.614, 0.985, 9.722], [8.182, 4.719, 10.732], [1.365, 6.654, 7.646], [8.922, 6.267, 8.077], [8.527, 7.629, 10.431], [2.356, 7.826, 9.915], [2.509, 8.99, 6.024], [9.115, 9.165, 12.608], [2.26, 10.498, 5.498], [3.324, 0.962, 10.728], [4.19, 7.248, 8.294], [8.236, 1.189, 9.201], [9.948, 6.637, 5.731], [6.011, 10.142, 7.665], [7.526, 5.428, 6.037], [3.863, 7.195, 9.888], [5.747, 3.474, 6.438], [5.332, 7.523, 14.299], [4.978, 2.168, 6.978], [9.377, 6.294, 12.571], [10.356, 3.844, 12.082], [4.911, 2.234, 8.621], [9.001, 5.64, 6.585], [7.079, 7.487, 12.507], [5.216, 6.1, 6.398], [1.629, 1.094, 7.922], [0.437, 2.312, 11.902], [0.963, 3.523, 8.085], [5.467, 7.639, 12.587], [9.566, 6.997, 9.354], [5.775, 0.39, 12.38], [3.056, 0.952, 12.395], [8.557, 7.679, 12.042], [3.852, 5.62, 10.213], [5.072, 5.905, 12.607], [1.822, 2.003, 12.626], [6.573, 4.87, 8.491], [2.074, 9.091, 7.576], [7.331, 0.637, 12.887], [5.844, 0.742, 10.788], [9.879, 1.252, 12.624], [4.586, 1.333, 13.01], [8.721, 0.233, 12.122], [6.244, 4.941, 6.884], [4.938, 7.596, 6.926], [1.471, 7.997, 8.572], [6.199, 8.6, 7.198], [1.042, 6.544, 6.047], [1.518, 5.007, 5.763], [0.704, 3.779, 6.483], [0.985, 2.375, 16.162], [10.334, 2.514, 17.948], [6.239, 6.658, 20.919], [9.739, 4.134, 20.729], [7.96, 2.66, 15.922], [7.989, 5.542, 21.211], [7.984, 9.421, 22.665], [7.884, 0.473, 18.964], [6.239, 4.133, 20.727], [8.017, 5.562, 19.103], [2.738, 6.657, 20.921], [6.217, 1.575, 16.261], [4.488, 5.543, 21.211], [0.987, 0.295, 21.197], [7.992, 6.982, 22.731], [5.353, 9.398, 12.857], [9.738, 1.414, 20.911], [3.911, 0.362, 16.243], [2.64, 5.18, 16.913], [2.544, 2.32, 17.61], [4.43, 5.41, 19.138], [4.486, 9.422, 22.669], [4.488, 6.982, 22.734], [1.022, 5.005, 19.067], [6.236, 9.385, 20.716], [4.486, 4.168, 22.68], [9.738, 6.66, 20.909], [4.486, 1.726, 22.726], [9.739, 9.388, 20.714], [6.239, 8.132, 22.302], [1.691, 6.826, 16.185], [4.847, 3.192, 17.979], [2.738, 9.383, 20.715], [2.892, 4.191, 18.583], [9.681, 4.324, 18.579], [9.522, 9.059, 17.374], [4.433, 0.162, 18.892], [0.987, 5.542, 21.21], [9.739, 8.13, 22.296], [0.989, 4.169, 22.682], [0.988, 1.726, 22.728], [9.862, 3.294, 15.364], [2.738, 8.131, 22.302], [2.737, 1.409, 20.91], [6.236, 5.918, 17.061], [6.183, 0.193, 17.875], [9.738, 2.876, 22.309], [6.238, 2.875, 22.308], [7.797, 3.437, 17.702], [9.561, 5.514, 15.027], [7.987, 4.168, 22.684], [8.842, 0.863, 16.232], [2.736, 4.133, 20.726], [2.486, 8.601, 16.951], [0.937, 0.399, 16.299], [4.486, 0.293, 21.195], [0.983, 6.981, 22.731], [6.238, 1.41, 20.913], [9.719, 0.402, 18.145], [6.192, 4.581, 18.569], [7.988, 1.726, 22.73], [4.285, 2.43, 16.19], [1.028, 0.181, 19.011], [6.513, 8.974, 17.219], [2.606, 2.77, 15.063], [0.987, 9.421, 22.668], [6.237, 5.829, 15.085], [7.988, 0.296, 21.196], [9.744, 5.646, 17.032], [0.037, 7.535, 15.236], [2.676, 10.378, 17.871], [2.738, 2.875, 22.305], [1.006, 5.228, 14.805], [8.01, 7.38, 17.503], [4.946, 4.174, 15.216], [7.99, 6.913, 15.334], [3.772, 9.11, 14.776], [2.651, 10.114, 13.186], [9.912, 9.531, 15.301], [2.88, 7.08, 14.708], [3.034, 4.786, 14.151], [7.7, 4.396, 14.749]]}, "structure_after_r2SCAN": {"cell_angstrom": [10.5, 10.5, 28.0], "elements": "O O Si O Si O O O O O Si Si O O O O O O O Si O O Si O O O O O Si O O O O Si O Si O Si O O Si O O O Si O O O Si O Si Si Si Si Si O O O O O O O O O Si Si Si Si O Si O Si Hf O O O Hf Hf O O O O O O Hf Hf O O O O O O O O O O O O O O O Hf Hf O O Hf Hf O O Hf Hf O O O Hf O O Hf Hf Hf O Hf O O O O O Hf O O Hf Hf O Hf O O O O Hf Hf O O Hf Hf O Gd O O Gd O Dy O Dy O", "tags": "0001001101111000001110110011010100000101011001001011111111001111100000001122122121212221211112212222221121111222212211221121211222112111121211121111111111", "positions_angstrom": [[3.497, 2.172, 6.364], [4.709, 10.22, 8.69], [0.591, 2.062, 8.725], [7.51, 2.586, 9.481], [2.102, 1.363, 6.374], [1.678, 7.81, 5.266], [0.616, 2.082, 10.321], [3.345, 4.164, 12.234], [9.574, 1.588, 8.382], [8.653, 0.38, 10.531], [6.934, 4.037, 9.853], [9.536, 5.148, 11.374], [5.693, 3.906, 10.866], [1.025, 2.388, 5.708], [9.637, 4.157, 6.456], [4.038, 8.484, 5.918], [7.383, 0.137, 8.333], [5.687, 0.768, 6.524], [4.707, 7.987, 10.989], [4.526, 4.871, 11.483], [10.377, 5.908, 10.222], [10.448, 8.305, 8.999], [4.608, 0.998, 9.71], [8.124, 4.749, 10.719], [1.365, 6.654, 7.646], [8.922, 6.267, 8.077], [8.486, 7.693, 10.38], [2.326, 7.804, 9.917], [2.509, 8.99, 6.024], [9.095, 9.257, 12.566], [2.26, 10.498, 5.498], [3.316, 0.983, 10.702], [4.19, 7.248, 8.294], [8.236, 1.189, 9.201], [9.948, 6.637, 5.731], [6.011, 10.142, 7.665], [7.526, 5.428, 6.037], [3.838, 7.206, 9.872], [5.747, 3.474, 6.438], [5.084, 7.651, 14.117], [4.978, 2.168, 6.978], [9.236, 6.367, 12.518], [10.304, 3.891, 12.048], [4.911, 2.234, 8.621], [9.001, 5.64, 6.585], [7.002, 7.729, 12.397], [5.216, 6.1, 6.398], [1.629, 1.094, 7.922], [0.423, 2.377, 11.884], [0.963, 3.523, 8.085], [5.399, 7.838, 12.491], [9.539, 7.024, 9.347], [5.76, 0.538, 12.351], [3.048, 1.037, 12.37], [8.497, 7.791, 11.989], [3.909, 5.648, 10.201], [5.209, 5.976, 12.517], [1.827, 2.099, 12.556], [6.573, 4.87, 8.491], [2.074, 9.091, 7.576], [7.322, 0.774, 12.851], [5.855, 0.831, 10.752], [9.876, 1.313, 12.632], [4.568, 1.495, 12.955], [8.703, 0.316, 12.108], [6.244, 4.941, 6.884], [4.938, 7.596, 6.926], [1.471, 7.997, 8.572], [6.199, 8.6, 7.198], [1.042, 6.544, 6.047], [1.518, 5.007, 5.763], [0.704, 3.779, 6.483], [0.65, 2.636, 16.062], [9.941, 2.826, 17.786], [5.799, 7.08, 20.596], [9.299, 4.557, 20.407], [7.655, 2.917, 15.687], [7.548, 5.965, 20.889], [7.544, 9.844, 22.342], [7.404, 0.811, 18.636], [5.798, 4.556, 20.405], [7.6, 5.928, 18.788], [2.298, 7.08, 20.598], [5.93, 1.862, 16.06], [4.048, 5.966, 20.888], [0.547, 0.718, 20.874], [7.551, 7.405, 22.409], [5.316, 9.561, 12.772], [9.297, 1.837, 20.588], [3.701, 0.621, 16.236], [2.194, 5.32, 16.603], [2.177, 2.591, 17.468], [4.014, 5.763, 18.81], [4.045, 9.845, 22.346], [4.048, 7.404, 22.412], [0.628, 5.394, 18.767], [5.795, 9.808, 20.393], [4.046, 4.591, 22.358], [9.298, 7.083, 20.587], [4.046, 2.149, 22.403], [9.298, 9.811, 20.391], [5.799, 8.555, 21.979], [1.315, 7.079, 16.042], [4.473, 3.492, 17.773], [2.298, 9.806, 20.392], [2.5, 4.489, 18.34], [9.288, 4.675, 18.302], [9.104, 9.426, 17.082], [4.01, 0.507, 18.723], [0.547, 5.965, 20.887], [9.298, 8.553, 21.974], [0.549, 4.592, 22.359], [0.547, 2.149, 22.405], [9.588, 3.662, 15.258], [2.298, 8.554, 21.979], [2.297, 1.832, 20.587], [5.851, 6.185, 16.723], [5.666, 0.445, 17.594], [9.298, 3.299, 21.986], [5.797, 3.298, 21.985], [7.439, 3.804, 17.405], [9.263, 5.722, 14.81], [7.546, 4.591, 22.361], [8.72, 1.236, 15.954], [2.296, 4.556, 20.403], [2.108, 8.848, 16.84], [0.792, 0.668, 16.103], [4.046, 0.716, 20.873], [0.543, 7.404, 22.409], [5.797, 1.832, 20.59], [9.259, 0.718, 17.94], [5.79, 4.931, 18.264], [7.547, 2.149, 22.407], [3.95, 2.68, 16.027], [0.576, 0.524, 18.762], [5.954, 9.256, 16.808], [2.258, 3.021, 14.943], [0.546, 9.844, 22.345], [5.961, 5.906, 14.75], [7.547, 0.719, 20.873], [9.446, 6.009, 16.79], [-0.255, 7.844, 15.057], [2.26, 10.64, 17.75], [2.298, 3.298, 21.983], [0.68, 5.58, 14.498], [7.606, 7.691, 17.124], [4.649, 4.343, 15.034], [7.667, 7.049, 15.022], [3.69, 9.232, 14.874], [2.633, 10.232, 13.194], [9.836, 9.882, 15.097], [2.653, 7.288, 14.694], [2.699, 5.032, 14.082], [7.423, 4.522, 14.424]]}, "notes_on_the_results": {"known_limit": "Where our DFT code holds a lanthanide's 4f shell in the core, it uses pslibrary's PAW files with an added f projector. That projector was set by agreement with VASP, so a repeat in VASP isn't wholly independent. "}, "run_times": ["melt and quench of 2 cells with the learned potential PET-MAD, 64 runs (154 atoms): 1,922 to 4,210 s each on 4 vCPUs (AMD EPYC, Intel Xeon).", "r²SCAN relaxation in VASP, 128 runs (154 atoms): 624 to 10,352 s each on 16 vCPUs (AMD EPYC, Intel Xeon).", "HSE06 single point in VASP, 4 runs (154 atoms): 999 to 1,909 s each on 16 vCPUs (AMD EPYC, Intel Xeon)."]}